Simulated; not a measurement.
{"formula": "Sr(BF4)2", "space_group": "P-3m1", "property": "phonon spectrum", "method": {"name": "harmonic phonons by finite displacements in r²SCAN+rVV10", "program": "Our DFT code for the forces and phonopy 4.13 for the interpolation, with our own scripts for the force constants and sums", "known_error": "In our tests of r²SCAN, 11 of 136 crystals with a measured structure had an imaginary mode, and in 7 crystals whose lowest mode was at 20i to 73i cm⁻¹, VASP's lay within 9 cm⁻¹ of it."}, "notes": ["The force constants are from frozen waves at 6 distinct wavevectors, on a superlattice that is at least 11 Å across.", "The LO–TO splitting is from Born charges and ε∞ found by perturbation theory in our DFT code with r²SCAN.", "The optical frequencies at Γ are without the shift of the longitudinal modes.", "The zone's boundary is listed only where a wave doubles the cell.", "The dispersion's lines are in the reciprocal axes of the conventional cell, and run from Γ up to the wave that doubles the primitive cell. A point with * is interpolated, which is least sure for the lowest branches, and can make a real mode imaginary. At ζ = 0 the longitudinal modes have their shift for that direction. A mode with * that lies below the lowest calculated one may be the interpolation's own error.", "A negative frequency is an imaginary one.", "The remaining notes are on the crystal's structure and ground state.", "The gap of a halide in r²SCAN+rVV10 is typically 25 to 35% too narrow, by our tests."], "caution": "Some of these results are doubtful; see the notes after them.", "structure": {"cell": {"a": 5.799, "c": 4.705}, "sites": [["Sr", "1a", 0, 0, 0], ["B", "2d", "1/3", "2/3", 0.3863], ["F", "2d", "1/3", "2/3", 0.6772], ["F", "6i", 0.2019, 0.7981, 0.2799]], "relaxed_in": "r²SCAN+rVV10", "starting_structure": "a calculated one from the Alexandria database"}, "values": {"has_imaginary_modes": true, "most_imaginary_frequency_cm-1": -46, "most_imaginary_at": "L", "highest_frequency_cm-1": 1251, "optical_frequencies_at_gamma_cm-1": [73, 73, 88, 121, 121, 130, 132, 151, 163, 163, 166, 166, 332, 332, 364, 364, 504, 513, 527, 527, 545, 545, 785, 795, 993, 993, 997, 997, 1114, 1144], "highest_longitudinal_frequency_at_gamma_cm-1": 1248, "frequencies_at_zone_boundary_cm-1": {"L": [-46, 64, 76, 80, 88, 88, 107, 108, 119, 122, 151, 163, 170, 176, 184, 344, 345, 357, 357, 502, 503, 528, 539, 543, 543, 786, 790, 974, 1014, 1015, 1029, 1165, 1185], "M": [22, 44, 85, 85, 90, 94, 98, 108, 114, 126, 128, 162, 173, 187, 199, 342, 345, 353, 355, 507, 510, 528, 537, 543, 543, 789, 789, 966, 984, 1027, 1122, 1122, 1140], "A": [53, 53, 76, 83, 83, 94, 94, 97, 122, 122, 126, 128, 194, 194, 207, 330, 330, 368, 368, 501, 507, 527, 527, 544, 544, 791, 793, 991, 991, 997, 997, 1137, 1251]}, "dispersion_cm-1": {"(ζ, 0, 0)": {"ζ = 0": [0, 0, 0, 73, 73, 88, 121, 124, 131, 132, 151, 163, 163, 166, 222, 332, 332, 364, 364, 504, 513, 527, 527, 545, 545, 785, 795, 993, 997, 997, 1114, 1133, 1144], "ζ = 1/4*": [26, 44, 73, 75, 82, 94, 108, 114, 117, 126, 137, 144, 177, 180, 216, 336, 336, 360, 361, 505, 512, 528, 531, 544, 545, 786, 793, 973, 991, 1019, 1114, 1133, 1140], "ζ = 1/2": [22, 44, 85, 85, 90, 94, 98, 108, 114, 126, 128, 162, 173, 187, 199, 342, 345, 353, 355, 507, 510, 528, 537, 543, 543, 789, 789, 966, 984, 1027, 1122, 1122, 1140]}, "(ζ, ζ, 0)": {"ζ = 0": [0, 0, 0, 73, 73, 88, 121, 124, 131, 132, 151, 163, 163, 166, 222, 332, 332, 364, 364, 504, 513, 527, 527, 545, 545, 785, 795, 993, 997, 997, 1114, 1133, 1144], "ζ = 1/3*": [-50, 35, 35, 86, 104, 104, 112, 112, 114, 145, 145, 168, 172, 178, 178, 346, 349, 349, 351, 508, 508, 525, 541, 541, 546, 788, 788, 950, 1019, 1019, 1120, 1127, 1127], "ζ = 1/2": [22, 44, 85, 85, 90, 94, 98, 108, 114, 126, 128, 162, 173, 187, 199, 342, 345, 353, 355, 507, 510, 528, 537, 543, 543, 789, 789, 966, 984, 1027, 1122, 1122, 1140]}, "(0, 0, ζ)": {"ζ = 0": [0, 0, 0, 73, 73, 88, 121, 121, 131, 132, 163, 163, 166, 166, 201, 332, 332, 364, 364, 507, 513, 527, 527, 545, 545, 790, 795, 993, 993, 997, 997, 1114, 1248], "ζ = 1/4": [40, 40, 51, 72, 72, 92, 109, 109, 129, 130, 139, 139, 186, 186, 204, 331, 331, 366, 366, 504, 510, 527, 527, 545, 545, 791, 794, 992, 992, 997, 997, 1126, 1250], "ζ = 1/2": [53, 53, 76, 83, 83, 94, 94, 97, 122, 122, 126, 128, 194, 194, 207, 330, 330, 368, 368, 501, 507, 527, 527, 544, 544, 791, 793, 991, 991, 997, 997, 1137, 1251]}}, "density_of_states": {"bin_width_cm-1": 100, "percent_of_modes": [17, 27, 1, 12, 0, 18, 0, 6, 0, 5, 6, 6, 1], "percent_imaginary": 1.2}, "mean_frequency_cm-1": null, "zero_point_energy_meV_per_atom": null, "vibrational_entropy_J_per_K_mol_atoms": null, "isochoric_heat_capacity_J_per_K_mol_atoms": null}, "ground_state": {"method": "r²SCAN+rVV10", "program": "our DFT code", "energy_above_hull_meV_per_atom": 42, "magnetic_order": "none"}, "notes_on_the_results": {"notes": ["There are imaginary modes at 1 of the 6 wavevectors that were calculated. The lowest calculated mode is 46i cm⁻¹ at L. It has 54% of its kinetic energy on F and 38% on Sr, and moves the atoms mostly perpendicular to c. So the crystal would distort at 0 K, unless zero-point motion prevents it. Heat can make such a structure stable, which harmonic phonons can't show.", "The sums over the modes don't count as values, since they need every mode to be real. With every imaginary mode, which is 1.2% of all, taken as a real one of the same size, the sums over the zone give a mean frequency of 431 cm⁻¹, a zero-point energy of 80.1 meV per atom, and at 298 K an entropy of 23.1 and a heat capacity of 17.4 J/(K·mol of atoms). The lowest gap in the spectrum runs from 222 to 330 cm⁻¹.", "The remaining notes are on the crystal's structure and ground state.", "The crystal's relaxation moved far from the starting structure.", "The crystal lies 42 meV per atom above another structure of this formula, one built by analogy with a form of BaB₂F₈, in space group C2/m.", "Another structure of this formula, in space group Pbca, lies 38 meV per atom below the crystal."]}, "run_times": {"this_property": ["Our DFT code, r²SCAN+rVV10 single point, 11 runs (11 atoms, 128 k-points): 5 to 20 s each on 4 vCPUs, summing to 2.5 min.", "Our DFT code, r²SCAN+rVV10 single point, 42 runs: from 5 s to 38 s (both of those: 22 atoms, 64 k-points) on 16 vCPUs, summing to 10 min.", "Our DFT code, r²SCAN DFPT permittivity and Born charges with their ground state (11 atoms, 80 k-points, further k-points of its own for the field's response): 11 s on 16 vCPUs (Intel Xeon).", "phonopy, phonon spectrum and thermal properties from given force constants (11 atoms): 4 s on 4 vCPUs (AMD EPYC).", "phonopy, phonon density of states from given force constants (11 atoms): 2 s on 4 vCPUs (AMD EPYC).", "phonopy, phonon dispersion from given force constants (11 atoms): 2 s on 4 vCPUs (AMD EPYC).", "Together these used 3.0 vCPU-hours."]}}